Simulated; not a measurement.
{"formula": "Ti2CrPt9", "space_group": "P4/mmm", "property": "relaxed structure and formation energy", "method": {"name": "r²SCAN", "program": "our DFT code", "known_error": "On magnetic metals in our tests, it missed measured formation enthalpies by 0.08 eV per atom and volumes by 2% on average. Its competing phases and elements may have used any of our builds. Put on one zero, their energies agreed within 0.13 meV per atom in nine of ten, but about one magnetic run in fifty ended in another state."}, "notes": ["A learned potential took the relaxation's first steps, and DFT finished it. No distortion of lower symmetry was looked for, except any that an order of spins or orbitals brings, so the crystal may be unstable against one.", "The values with spin–orbit coupling rest on a further run, with no atom moved and the spins started along c. All the others leave it out. In our tests on six compounds, our DFT code and VASP differed by 0.01 eV per atom on average in the coupling's effect on the formation energy.", "The hull is built from a list of measured and predicted phases of these elements, in the same method. Most of those were relaxed by a learned potential and then loosely by DFT, which in a few left the potential's cell as it was.", "In our tests the cohesive energies of 22 transition metals missed by 0.4 eV per atom on average, and a compound carries its elements' errors in proportion.", "The states at the Fermi level are averaged over about 0.1 eV.", "A label such as Pt1 counts that element's sites, in the structure's order.", "The formation energy is relative to ω-Ti (lower in r²SCAN than its usual form), antiferromagnetic bcc Cr and fcc Pt.", "Our list of phases has no other structure of this formula, so none was compared.", "r²SCAN puts the magnetic metals Cr, Fe and Co too low in energy beside many of their compounds, so one that has been made can seem unstable, most of all where that element is among its competing phases. In our tests, the formation energies of CoSb, Co₂P, Zr₂Co, HfCo₂, FeGe, FeSi and Cr₃Si lay about 0.1 to 0.2 eV per atom above measured ones, but those of Pt's alloys with Cr or Fe (CrPt₃, FePt, FePt₃ and Fe₃Pt) lay about as far below.", "r²SCAN can give a metal moments that are too large, or that the real one lacks, and can choose the wrong order."], "caution": "Some of these results are doubtful; see the notes after them.", "values": {"formation_energy_eV_per_atom": -0.745, "energy_above_hull_meV_per_atom": 0, "cohesive_energy_eV_per_atom": 6.08, "band_gap_eV": 0.0, "states_at_fermi_level_per_eV_per_atom": 0.66, "unenhanced_sommerfeld_coefficient_mJ_per_K2_per_mol_of_atoms": 1.55, "density_g_per_cm3": 17.55, "volume_Å3_per_atom": 15.01, "magnetic_order": "ferromagnetic", "kind_of_order_is_decided_in_this_method": false, "net_moment_μB_per_formula_unit": 3.47, "formation_energy_with_spin_orbit_eV_per_atom": -0.724, "band_gap_with_spin_orbit_eV": 0.0, "states_at_fermi_level_with_spin_orbit_per_eV_per_atom": 0.69, "dimensions_of_bonding": 3, "is_polar": false, "nearest_neighbours_Å": {"Ti–Pt": 2.7, "Pt–Pt": 2.75, "Cr–Pt": 2.77}, "neighbours": {"Ti": "12 Pt (4 at 2.70, 4 at 2.77 and 4 at 2.81 Å) [cuboctahedron]", "Cr": "12 Pt (4 at 2.77 and 8 at 2.80 Å) [cuboctahedron]", "Pt1": "4 Cr at 2.77 Å and 8 Pt at 2.80 Å [cuboctahedron]", "Pt2": "8 Pt (4 at 2.76 and 4 at 2.77 Å) and 4 Ti at 2.81 Å [cuboctahedron]", "Pt3": "8 Pt (4 at 2.75 and 4 at 2.76 Å) and 4 Ti at 2.77 Å [cuboctahedron]", "Pt4": "2 Ti at 2.70 Å, 8 Pt (2 at 2.75, 4 at 2.77 and 2 at 2.80 Å) and 2 Cr at 2.80 Å [cuboctahedron]"}, "shortest_distances_of_other_pairs_Å": {"Ti–Cr": 3.86, "Ti–Ti": 3.92, "Cr–Cr": 3.92}, "lowest_mixture_of_other_formulas": [{"formula": "Ti3CrPt12", "space_group": "P4/mmm", "share_of_atoms": 0.667, "formation_energy_eV_per_atom": -0.791, "structure_is_from": "Alexandria"}, {"formula": "TiCrPt6", "space_group": "P4/mmm", "share_of_atoms": 0.333, "formation_energy_eV_per_atom": -0.645, "structure_is_from": "Alexandria"}], "energy_above_that_mixture_meV_per_atom": -2}, "structure": {"cell": {"a": 3.915, "c": 11.746}, "sites": [["Ti", "2g", 0, 0, 0.3288], ["Cr", "1a", 0, 0, 0], ["Pt", "1c", 0.5, 0.5, 0], ["Pt", "2e", 0, 0.5, 0.5], ["Pt", "2h", 0.5, 0.5, 0.3349], ["Pt", "4i", 0, 0.5, 0.1703]], "relaxed_in": "r²SCAN", "before_relaxation": {"source": "a calculated one from the Alexandria database", "space_group": "P4/mmm", "cell": {"a": 3.939, "c": 11.827}, "sites": [["Ti", "2g", 0, 0, 0.3292], ["Cr", "1a", 0, 0, 0], ["Pt", "1c", 0.5, 0.5, 0], ["Pt", "2e", 0, 0.5, 0.5], ["Pt", "2h", 0.5, 0.5, 0.3343], ["Pt", "4i", 0, 0.5, 0.1692]]}}, "notes_on_the_results": {"notes": ["The relaxed crystal is itself among the listed phases, one from Alexandria.", "The magnetic order is undecided, since the lowest states are too close to rank with confidence."]}, "run_times": {"relaxation_and_ground_state": ["The learned potential PET-OMat, first guess at the structure, which DFT may not use (12 atoms): 13 s on 4 vCPUs (AMD EPYC).", "Our DFT code, r²SCAN single point, 5 runs (12 atoms, spin-polarised): from 20 s (50 k-points) to 39 s (256 k-points, light settings) on 4 vCPUs (Intel Xeon), summing to 2.5 min.", "Our DFT code, r²SCAN single point, 9 runs (spin-polarised): from 9 s (24 atoms, 100 k-points, light settings) to 37 s (24 atoms, 128 k-points, light settings) on 16 vCPUs, summing to 3.4 min.", "Our DFT code, r²SCAN relaxation, 2 runs (spin-polarised, 4 steps): 18 s (12 atoms, 196 k-points) and 49 s (24 atoms, 324 k-points) on 16 vCPUs.", "Our DFT code, r²SCAN single point with band energies (12 atoms, 648 k-points, bands at 126 k-points, spin-polarised): 23 s on 16 vCPUs (AMD EPYC).", "Our DFT code, r²SCAN single point with density of states (12 atoms, 128 k-points, 1,024-point k-mesh for the density of states, spin-polarised): 12 s on 16 vCPUs (AMD EPYC).", "Our DFT code, r²SCAN+SOC single point with density of states (12 atoms, 128 k-points, 1,024-point k-mesh for the density of states): 31 s on 16 vCPUs (AMD EPYC).", "Together these used 1.7 vCPU-hours."]}}